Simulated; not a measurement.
{"formula": "K2(HCO3)F·H2O", "space_group": "P2_1/m", "property": "electric field gradients and quadrupole couplings", "method": {"name": "r²SCAN", "program": "dft", "known_error": "In our tests on 74 crystals, 83 quadrupole couplings of various elements lay typically 10% from the measured ones, and within 25% four times in five, though small ones can be far off."}, "notes": ["The gradients are for atoms at rest. Vzz is the tensor's principal value of largest size. A coupling is the size of eQVzz/h, for the isotope's tabulated quadrupole moment Q (Stone, IAEA, INDC(NDS)-0833, 2021). A site's number counts its element's sites in the structure's order.", "Our tests had no ²H. Where water or a CH₃, NH₃ or NH₄ group turns, a measured coupling is an average, and can be far smaller.", "The remaining notes are on the crystal's structure and ground state.", "The gap in r²SCAN is typically 20 to 30% too narrow, by our tests."], "caution": "Some of these results are doubtful; see the notes after them.", "structure": {"cell": {"a": 5.431, "b": 7.152, "c": 7.443, "beta": 105.36}, "sites": [["K", "4f", 0.2048, 0.0033, 0.2657], ["H", "2e", 0.2881, 0.25, 0.8562], ["H", "2e", 0.291, 0.25, 0.6465], ["H", "2e", 0.6881, 0.25, 0.3901], ["C", "2e", 0.6902, 0.25, 0.1292], ["O", "2e", 0.1764, 0.25, 0.7279], ["O", "2e", 0.4503, 0.25, 0.0876], ["O", "2e", 0.8166, 0.25, 0.3141], ["O", "2e", 0.8313, 0.25, 0.0203], ["F", "2e", 0.5022, 0.25, 0.5103]], "relaxed_in": "r²SCAN", "starting_structure": "a measured one from the Crystallography Open Database"}, "values": {"sites": {"K": {"Vzz_1e21_V_per_m2": -1.42, "asymmetry": 0.43, "Vzz_axis": "at 67° to its shortest bond (to F)", "isotope": "39K", "quadrupole_coupling_size_MHz": 2.07, "highest_NQR_line_MHz": 1.07}, "H1": {"Vzz_1e21_V_per_m2": 3.13, "asymmetry": 0.14, "isotope": "2H", "quadrupole_coupling_size_MHz": 0.216, "highest_NQR_line_MHz": 0.17}, "H2": {"Vzz_1e21_V_per_m2": 3.54, "asymmetry": 0.12, "isotope": "2H", "quadrupole_coupling_size_MHz": 0.244, "highest_NQR_line_MHz": 0.191}, "H3": {"Vzz_1e21_V_per_m2": 2.34, "asymmetry": 0.15, "isotope": "2H", "quadrupole_coupling_size_MHz": 0.162, "highest_NQR_line_MHz": 0.127}, "C": {"Vzz_1e21_V_per_m2": 2.72, "asymmetry": 0.93}, "O1": {"Vzz_1e21_V_per_m2": -12.7, "asymmetry": 0.87, "isotope": "17O", "quadrupole_coupling_size_MHz": 7.85, "highest_NQR_line_MHz": 2.12}, "O2": {"Vzz_1e21_V_per_m2": -11.8, "asymmetry": 0.91, "isotope": "17O", "quadrupole_coupling_size_MHz": 7.32, "highest_NQR_line_MHz": 1.96}, "O3": {"Vzz_1e21_V_per_m2": 13.1, "asymmetry": 0.48, "isotope": "17O", "quadrupole_coupling_size_MHz": 8.09, "highest_NQR_line_MHz": 2.33}, "O4": {"Vzz_1e21_V_per_m2": -12.7, "asymmetry": 0.76, "isotope": "17O", "quadrupole_coupling_size_MHz": 7.85, "highest_NQR_line_MHz": 2.16}, "F": {"Vzz_1e21_V_per_m2": 4.33, "asymmetry": 0.02}}}, "ground_state": {"method": "r²SCAN", "program": "dft", "energy_above_hull_meV_per_atom": 0, "magnetic_order": "none"}, "notes_on_the_results": {"notes": ["Where the asymmetry is near 1, Vzz's sign and axis say little."]}, "run_times": {"this_property": ["r²SCAN single point with electric field gradients (22 atoms, 144 k-points): 7 s on 16 vCPUs (AMD EPYC)."]}}